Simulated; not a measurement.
{"material": "anatase TiO₂ with 1 Zn for Ti and 1 interstitial Zn in 8 formula units, in the lowest arrangement found, stress-free", "wanted": "its permittivity, soft modes and gap, as a capacitor's dielectric", "series": ["anatase TiO₂ with 1 M for Ti and 1 interstitial M in 8 formula units, in the lowest arrangement found, stress-free: M changes", "anatase TiO₂ with 1 Zn for Ti in 8 formula units, made neutral, in the lowest arrangement found, stress-free: what makes it neutral changes", "anatase TiO₂ with n times 1 Zn for Ti and 1 interstitial Zn, in the lowest arrangement found, stress-free: the share changes"], "method": "Plane-wave PAW DFT in VASP 6.6.1 (a patched build, r10), at 0 K and without spin, in a neutral periodic cell, Ti₇Zn₂O₁₆. It has a cutoff of 600 eV, mostly the GW potentials, a correction for Pulay stress, and 8 k-points, moved a quarter of a step off Γ. The learned potential PET-MAD relaxed all 4 distinct arrangements of the added and missing atoms. It then searched for distortions from 37 shaken starts, and PBEsol relaxed its lowest minimum. As the cell repeats, its added Zn atoms form endless rows of sites under 4 Å apart. Each functional relaxed the atoms and the lattice itself, and went on downhill wherever a vibration at Γ was unstable, alone or with a strain, whose stiffness was taken from the learned potential. So only distortions with this cell's period were tried. Force constants are by central differences: along all 72 directions in PBEsol, and along the soft and polar ones (17 in r²SCAN+rVV10 and 24 in the LDA) in the others, with PBEsol's between the rest. Optical permittivities and Born charges are by perturbation theory, which VASP doesn't have for meta-GGAs. So each permittivity that is labelled r²SCAN+rVV10 has that functional's structure and forces, but PBEsol's optical part and Born charges on that structure. For fields of 1 MV/cm, the atoms are relaxed at fixed strain under the field's forces on their zero-field Born charges, with the symmetry that the field leaves. Gaps are on a finer mesh through Γ. A hybrid's is for the r²SCAN+rVV10 structure, as PBEsol's gap there plus the hybrid's change from it on a coarse mesh. The dielectric-dependent hybrid is PBE0 with its share of exact exchange set to 1 over PBEsol's mean optical permittivity there. In r²SCAN+rVV10 the force on an atom of Zn has a numerical ripple as it crosses the real-space grid. That was measured by sliding the whole crystal rigidly, at one k-point, and taken off the force constants, though some of it remains in the structure and in the values in a field. ", "definitions": "Permittivities are relative and at fixed strain, for one domain with classical ions at 0 K, and have no part from moving walls, hopping defects or carriers. a, b and c are the conventional axes of the ideal anatase structure, as this cell deforms them. Where it shears them, values along a, b and c are along the three perpendicular directions that lie nearest to them. A mean is a third of the trace. A numerical range is for every force constant being 0.1 eV/Å² stiffer or softer, and a permittivity is given as over a value where a direction that carries a dipole is too flat to resolve. The permittivity between two fields is the change in electric displacement over the change in field, each applied to the relaxed cell. An axis's soft mode is the lowest transverse vibration that gives at least a tenth of the ions' permittivity along it, or else the one that gives most. Where several give about a tenth, a slight change in the forces can change which that is. A negative frequency is an imaginary one. A polar distortion is one that allows a polarisation which the ions on their ideal sites wouldn't, and may be only a dopant's off-centring. Shifts are from the nearest ideal sites, less the anions' mean shift. Their polarisation has no part from the electrons, and includes that of the atoms that move around a dopant or vacancy, which isn't ferroelectricity. Space groups hold within 0.012 Å, and coordinations are Hoppe's effective ones. A cell's framework is the bonds of the cations on Ti's sites, up to 1.3 times each one's mean length. The cell counts as its phase while it keeps most of the ideal framework's bonds, gains few others, and keeps roughly its shape, so it may be tilted, distorted, or rebuilt around a dopant.", "known_errors": ["Against measurements, where the first method is judged by marks that were set beforehand. In these checks alone, a cell with any polar distortion counts as having a 1/ε of 0, since none of the measured crystals is ferroelectric.", "1/ε of rutile, anatase, SnO₂ and GeO₂ at room temperature, in r²SCAN+rVV10, PBEsol and the LDA: 7 values are off by a mean 27%, 31% and 21%, or with signs −23%, −31% and −19% (mark 20%). That misses.", "1/ε of rutile, titanates and BaZrO₃ under 50 K, in r²SCAN+rVV10, PBEsol and the LDA: 6 values are off by a mean 32%, 49% and 31%, or with signs −27%, −49% and −2.7% (mark 20%). That misses.", "1/ε between undoped oxides or their axes, in r²SCAN+rVV10, PBEsol and the LDA: 20 changes are off by 23%, 24% and 26% of their mean size (mark 50%); the sign is right in 20, 20 and 20 of 20 (mark 80%). That passes. Scored again afterwards, with each polar cell's own permittivity: 20 changes are off by 24%, 26% and 26% of their mean size; the sign is right in 20, 19 and 20 of 20.", "1/ε with doping or alloying, in rutile, perovskites and MgO, where Al in rutile has only a sign, in r²SCAN+rVV10, PBEsol and the LDA: 7 changes are off by 132%, 122% and 136% of their mean size (mark 50%); the sign is right in 8, 5 and 7 of 10 (mark 80%). That misses. Scored again afterwards, with each polar cell's own permittivity: 7 changes are off by 62%, 72% and 63% of their mean size; the sign is right in 8, 6 and 7 of 10.", "SrTiO₃'s permittivity between ±1 MV/cm at room temperature, from a fit that is probably extrapolated, and which of two directions in rutile a field lowers more, in r²SCAN+rVV10, PBEsol and the LDA: 1 value is off by 39%, 54% and 17%, or with signs 39%, 54% and 17% (mark 30%); the sign is right in 1, 1 and 1 of 1 (mark 100%). That misses.", "Undoped oxides' soft modes at room temperature, in r²SCAN+rVV10, PBEsol and the LDA: 11 values are off by a mean 17%, 27% and 15%, or with signs −14%, −27% and −9% (mark 15%). That misses.", "Undoped oxides' lattice constants at room temperature, in r²SCAN+rVV10, PBEsol and the LDA: 12 values are off by a mean 0.2%, 0.3% and 1.2%, or with signs −0.2%, −0.3% and −1.2% (mark 0.5%). That passes.", "Undoped oxides' optical permittivity, which for the first method is PBEsol's on its structure, in r²SCAN+rVV10, PBEsol and the LDA: 7 values are off by a mean 15%, 16% and 15%, or with signs 15%, 16% and 15% (mark 10%). That misses.", "Undoped oxides' gaps, mostly optical ones, in HSE06, the dielectric-dependent hybrid, r²SCAN+rVV10, PBEsol and the LDA: 18 values are off by a mean 8%, 6%, 29%, 42% and 40%, or with signs −2.6%, 3.0%, −29%, −42% and −40% (mark 10%); 11 changes are off by 38%, 20%, 38%, 48% and 43% of their mean size (mark 50%); the sign is right in 10, 11, 10, 9 and 10 of 11 (mark 80%). That passes.", "A ferroelectric cell's permittivity is that of one frozen domain. So a dopant or strain that makes it more polar can lower it here, and yet raise it at room temperature, by bringing the Curie point nearer. No such permittivity has a check against measurements.", "A finer k-mesh moved a soft mode's force constant by up to 0.1 eV/Å² in rutile, anatase and SrTiO₃, which is about 3% of a permittivity of 100, and 30% of one of 1,000. Equivalent axes can differ by as much. Four cases were repeated whole on finer meshes, which moved their gaps by under 1%.", "In the first 63 repeats in Quantum ESPRESSO, with other potentials, PBEsol's 1/ε differed by a median 3%. Soft crystals differed more: KTaO₃'s permittivity was about 330 here and 2,500 there, and BaO's 109 and 75.", "A doped cell is one arrangement, and not an average over them. So the arrangement, and the cell's shape, can decide the sign of a change, and of a trend with the share.", "The learned potential slightly favours polar forms. Of the first 135 cells that were searched again from another seed, two ended lower, by 1 and 4 meV per formula unit. "], "doubts": ["Some of these results are doubtful; see the notes after them."], "static_permittivity_along_a_b_c": {"r²SCAN+rVV10": [48.1, 45.9, 32.8], "PBEsol": [52.0, 49.3, 35.0], "LDA": [49.8, 49.4, 30.5]}, "mean_static_permittivity": {"r²SCAN+rVV10": 42.3, "PBEsol": 45.4, "LDA": 43.2}, "principal_static_permittivities": {"r²SCAN+rVV10": [23.2, 40.7, 62.9], "PBEsol": [25.0, 43.8, 67.4], "LDA": [24.6, 46.1, 59.1]}, "optical_permittivity_along_a_b_c": {"PBEsol on the r²SCAN+rVV10 structure": [6.15, 6.43, 5.93], "PBEsol": [6.14, 6.42, 5.92], "LDA": [6.32, 6.6, 5.98]}, "along a (the most polarisable axis in PBEsol)": {"static_permittivity's_numerical_range": {"r²SCAN+rVV10": [47.1, 49.1], "PBEsol": [50.8, 53.3], "LDA": [48.9, 50.8]}, "permittivity_between_fields_of_±1_MV_per_cm": {"r²SCAN+rVV10": 49.2, "PBEsol": 54.1, "LDA": 50.3}, "polarisation_gained_in_each_field_uC_per_cm2": {"r²SCAN+rVV10": [4.54, 4.0], "PBEsol": [5.16, 4.24], "LDA": [4.49, 4.24]}, "energy_stored_in_each_field_J_per_cm3": {"r²SCAN+rVV10": [2.33, 1.97], "PBEsol": [2.7, 2.08], "LDA": [2.28, 2.11]}}, "soft_mode_along_a_b_c_per_cm": {"r²SCAN+rVV10": [224, 270, 260], "PBEsol": [189, 139, 250], "LDA": [216, 95, 371]}, "its_share_of_the_ions'_permittivity": {"r²SCAN+rVV10": [0.17, 0.19, 0.12], "PBEsol": [0.1, 0.1, 0.11], "LDA": [0.13, 0.1, 0.07]}, "the_cell's_lowest_and_highest_optical_vibration_per_cm": {"PBEsol": [73, 804]}, "gap_eV": {"r²SCAN+rVV10": 2.44, "PBEsol": 2.07, "LDA": 1.94, "HSE06": 3.6, "dielectric-dependent hybrid": 3.53}, "dielectric-dependent_hybrid's_share_of_exact_exchange": 0.162, "space_group": {"r²SCAN+rVV10": "P1, with a polar distortion", "PBEsol": "P1, with a polar distortion", "LDA": "P1, with a polar distortion"}, "a_b_c_A": {"r²SCAN+rVV10": [3.905, 3.812, 9.423], "PBEsol": [3.899, 3.806, 9.467], "LDA": [3.855, 3.769, 9.396]}, "angles_deg": {"r²SCAN+rVV10": [89.9, 90.3, 90.0], "PBEsol": [89.9, 90.2, 90.1], "LDA": [89.9, 90.2, 90.1]}, "volume_per_formula_unit_A3": {"r²SCAN+rVV10": 35.07, "PBEsol": 35.12, "LDA": 34.13}, "mean_polar_shift_of_Ti_along_a_b_c_A": {"r²SCAN+rVV10": [0.021, 0.022, -0.014], "PBEsol": [0.024, 0.023, -0.016], "LDA": [0.023, 0.018, -0.016]}, "polarisation_of_the_ions'_shifts_by_formal_charges_uC_per_cm2": {"r²SCAN+rVV10": 9.2, "PBEsol": 9.6, "LDA": 9.6}, "what_explains_them_in_r²SCAN+rVV10": {"by_element": {"Ti": {"mean_bond_A": 1.946, "shortest_bond_A": 1.784, "coordination": 5.7, "largest_shift_A": 0.21, "mean_PBEsol_born_charge_along_a_b_c_e": [5.87, 6.19, 5.44]}, "Zn": {"mean_bond_A": 2.033, "shortest_bond_A": 1.982, "coordination": 5.3, "largest_shift_A": 0.53, "mean_PBEsol_born_charge_along_a_b_c_e": [2.32, 2.33, 2.58]}, "O": {"largest_shift_A": 0.18, "mean_PBEsol_born_charge_along_a_b_c_e": [-2.86, -3.0, -2.7]}}, "framework's_bonds": {"ideal": 48, "lost": 0, "new": 0}, "valence_edge": {"over_the_mean_potential_at_the_oxygen_cores_eV": 122.51, "elements'_shares": {"O": 0.91, "Zn": 0.05}}, "conduction_edge": {"over_the_mean_potential_at_the_oxygen_cores_eV": 124.95, "elements'_shares": {"Ti": 0.94, "O": 0.05}}}, "changes": {"from": "anatase TiO₂, stress-free", "1000 over the mean static permittivity": {"r²SCAN+rVV10": 2.7, "PBEsol": 2.7, "LDA": 0.7, "methods_agree_on_the_sign": "yes"}, "the permittivity between fields of ±1 MV/cm along the most polarisable axis": {"r²SCAN+rVV10": -8.1, "PBEsol": -8.5, "LDA": -2.8, "methods_agree_on_the_sign": "yes"}, "the gap, in eV": {"r²SCAN+rVV10": -0.11, "PBEsol": -0.07, "LDA": -0.17, "HSE06": -0.09, "dielectric-dependent hybrid": 0.03, "methods_agree_on_the_sign": "no"}}, "wholly_in_r²SCAN+rVV10": {"method": "The same structure and force constants, with r²SCAN+rVV10's own optical permittivity and Born charges, from finite fields on a k-mesh of their own. In tests in PBEsol, such meshes made the optical permittivity 2 to 3% too low.", "static_permittivity_along_a_b_c": [45.5, 43.7, 31.1], "optical_permittivity_along_a_b_c": [5.52, 5.78, 5.39]}, "r²SCAN+rVV10_structure": {"cell_A": [[3.906, 3.812, -0.006], [3.905, -3.811, -0.015], [0.026, -0.011, -9.423]], "fractional_positions": {"Ti": "0.0250 0.5265 0.4937; 0.5108 0.0188 0.4936; 0.2322 0.2454 0.2442; 0.0062 0.9660 0.0080; 0.7486 0.2505 0.7421; 0.7327 0.7445 0.2535; 0.5222 0.4958 0.0085", "Zn": "0.2523 0.7520 0.7417; 0.2455 0.2534 0.8041", "O": "0.9992 0.5029 0.2839; 0.0083 0.4761 0.7024; 0.9900 0.0021 0.7943; 0.4988 0.0027 0.2843; 0.2502 0.2455 0.0316; 0.2483 0.2517 0.4519; 0.4865 0.0273 0.7038; 0.9973 0.0003 0.2118; 0.2505 0.7529 0.5206; 0.2473 0.7430 0.9743; 0.5076 0.4983 0.7938; 0.7470 0.2483 0.5338; 0.7468 0.7478 0.0434; 0.7473 0.7513 0.4577; 0.7501 0.2505 0.9614; 0.4998 0.4962 0.2118"}}, "notes_on_the_results": {"doubts": ["In r²SCAN+rVV10, PBEsol and the LDA the cell is polar, so its permittivity may be a frozen ferroelectric's, and far from that at room temperature."]}, "run_times": ["a search with the learned potential PET-MAD (25 atoms): 133 s on 16 vCPUs (AMD EPYC).", "PBEsol relaxation in VASP, 2 runs (25 atoms): 162 to 236 s each on 16 vCPUs (Intel Xeon).", "PBEsol forces on displaced atoms in VASP, 6 runs (25 atoms): 1,121 to 1,617 s each on 16 vCPUs (AMD EPYC).", "r²SCAN+rVV10 relaxation in VASP (25 atoms): 1,056 s on 16 vCPUs (AMD EPYC).", "PBEsol permittivity and Born charges by perturbation theory in VASP, 2 runs (25 atoms): 518 to 564 s each on 16 vCPUs (AMD EPYC).", "r²SCAN+rVV10 forces on displaced atoms in VASP, 6 runs (25 atoms): 578 to 1,207 s each on 16 vCPUs (AMD EPYC, Intel Xeon).", "r²SCAN+rVV10 forces on a crystal that slides across the grid in VASP, 3 runs (25 atoms): 257 to 1,451 s each on 16 vCPUs (AMD EPYC, Intel Xeon).", "r²SCAN+rVV10 relaxation under constant forces in VASP, 2 runs (25 atoms): 768 to 803 s each on 16 vCPUs (AMD EPYC).", "r²SCAN+rVV10 levels on a fine mesh in VASP (25 atoms): 1,259 s on 16 vCPUs (Intel Xeon).", "PBEsol relaxation under constant forces in VASP, 2 runs (25 atoms): 219 to 259 s each on 16 vCPUs (AMD EPYC).", "PBEsol levels on a fine mesh in VASP, 2 runs (25 atoms): 264 to 359 s each on 16 vCPUs (AMD EPYC).", "LDA relaxation in VASP (25 atoms): 325 s on 16 vCPUs (AMD EPYC).", "LDA forces on displaced atoms in VASP, 6 runs (25 atoms): 116 to 678 s each on 16 vCPUs (AMD EPYC).", "LDA permittivity and Born charges by perturbation theory in VASP (25 atoms): 579 s on 16 vCPUs (AMD EPYC).", "LDA relaxation under constant forces in VASP, 2 runs (25 atoms): 124 to 172 s each on 16 vCPUs (AMD EPYC, Intel Xeon).", "LDA levels on a fine mesh in VASP (25 atoms): 398 s on 16 vCPUs (AMD EPYC).", "HSE06 single point in VASP (25 atoms): 670 s on 32 vCPUs (AMD EPYC).", "dielectric-dependent hybrid single point in VASP (25 atoms): 581 s on 32 vCPUs (AMD EPYC).", "r²SCAN+rVV10 permittivity and Born charges in finite fields in VASP (25 atoms): 2,405 s on 32 vCPUs (AMD EPYC)."]}